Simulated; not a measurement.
{"formula": "Tl2Ca3Cl8", "space_group": "C2/m", "property": "spin–orbit splittings at the band edges", "method": {"name": "r²SCAN with spin–orbit coupling", "program": "dft", "known_error": "In our tests on 11 semiconductors with no atom heavier than tellurium, r²SCAN's split-off energies were typically 5% under the measured ones (in Carrier and Wei, arXiv:cond-mat/0403409), while its gaps are usually too narrow, and its spin splittings have had only one test against measurement (Sakano et al., arXiv:1205.3005)."}, "notes": ["The bands, and so the gap, were made self-consistent with spin–orbit coupling, with no atom moved.", "The crystal has an inversion, which with time reversal keeps every level twofold, so no band's spins are split.", "The ground state's gap with the coupling is from another run, whose band edges were sought in another way.", "Coordinates of k are in the reciprocal axes of the conventional cell.", "The remaining notes are on the crystal's structure and ground state.", "Without spin–orbit coupling, the gap in r²SCAN+rVV10 of a halide of Tl or Pb is typically about 10% too narrow.", "With spin–orbit coupling a gap in r²SCAN+rVV10 is usually too narrow, so it needn't be nearer the real one than the gap without."], "values": {"r²SCAN_gap_without_the_coupling_eV": 5.15, "r²SCAN_gap_with_the_coupling_eV": 4.68, "valence_top_at": "near k = (0.97, 0.31, 0)", "conduction_bottom_at": "zone-boundary point k = (1, 0, 0)", "valence_spin_splitting_meV": 0, "valence_spin_splitting_coefficient_α_eV_Å": 0, "conduction_spin_splitting_meV": 0, "conduction_spin_splitting_coefficient_α_eV_Å": 0}, "structure": {"cell": {"a": 15.149, "b": 8.149, "c": 7.025, "beta": 108.77}, "sites": [["Tl", "4i", 0.2717, 0, 0.8376], ["Ca", "2a", 0, 0, 0], ["Ca", "4h", 0, 0.2585, 0.5], ["Cl", "4i", 0.1004, 0, 0.4041], ["Cl", "4i", 0.3865, 0, 0.5426], ["Cl", "8j", 0.1045, 0.23, 0.8945]], "relaxed_in": "r²SCAN+rVV10", "starting_structure": "a calculated one from the Alexandria database"}, "ground_state": {"method": "r²SCAN+rVV10", "program": "dft", "energy_above_hull_meV_per_atom": 44, "magnetic_order": "none"}, "notes_on_the_results": {"notes": ["Without the coupling, the conduction edge at the zone-boundary point k = (1, 0, 0) has three levels within 375 meV. With it, the second pair of levels there lies 183 meV higher than the first, and the third 872 meV higher. The closest fit to one threefold level has a split-off energy of 735 meV, with the reverse of the coupling's sign in p orbitals. That doesn't count as a value, since levels so far apart may be unrelated, and fit by chance.", "Without the coupling, the valence edge isn't a threefold level that lies clear of the other bands, so it gets no split-off energy."]}, "run_times": {"this_property": ["r²SCAN single point (13 atoms, 30 k-points): 8 s on 4 vCPUs (Intel Xeon).", "r²SCAN single point (13 atoms, 120 k-points): 11 s on 16 vCPUs (Intel Xeon).", "r²SCAN single point with band energies, 2 runs (13 atoms, 30 k-points): 6 s (bands at 66 k-points) and 28 s (bands at 77 k-points) on 16 vCPUs.", "r²SCAN single point with band energies (13 atoms, 30 k-points, bands at 15 k-points): 14 s on 4 vCPUs (Intel Xeon).", "r²SCAN+SOC single point with band energies (13 atoms, 30 k-points, with a search for the band edges over many further k-points): 31 s on 16 vCPUs (Intel Xeon).", "Together these used 22 vCPU-minutes."]}}